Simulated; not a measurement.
{"formula": "La4SbSe3", "space_group": "I4/mmm", "property": "relaxed structure and formation energy", "method": {"name": "r²SCAN+rVV10", "program": "dft"}, "notes": ["A learned potential took the relaxation's first steps, and DFT finished it. No distortion of lower symmetry was looked for, except any that an order of spins or orbitals brings, so the crystal may be unstable against one.", "The values with spin–orbit coupling rest on a further run, with no atom moved. All the others leave it out.", "The hull is built from a list of measured and predicted phases of these elements, in the same method. Most of those were relaxed by a learned potential and then loosely by DFT, which in a few left the potential's cell as it was.", "The states at the Fermi level are averaged over about 0.1 eV.", "A label such as La1 counts that element's sites, in the structure's order.", "The formation energy is relative to double hcp La, rhombohedral Sb and trigonal Se.", "Our list of phases has no other structure of this formula, so none was compared."], "values": {"formation_energy_eV_per_atom": -2.074, "energy_above_hull_meV_per_atom": 16, "cohesive_energy_eV_per_atom": 5.55, "band_gap_eV": 0.0, "states_at_fermi_level_per_eV_per_atom": 0.53, "unenhanced_sommerfeld_coefficient_mJ_per_K2_per_mol_of_atoms": 1.24, "density_g_per_cm3": 6.35, "volume_Å3_per_atom": 29.87, "magnetic_order": "none", "formation_energy_with_spin_orbit_eV_per_atom": -2.075, "band_gap_with_spin_orbit_eV": 0.0, "states_at_fermi_level_with_spin_orbit_per_eV_per_atom": 0.53, "dimensions_of_bonding": 3, "is_polar": false, "nearest_neighbours_Å": {"La–Se": 3.03, "La–Sb": 3.11}, "neighbours": {"La1": "4 Se (2 at 3.09 and 2 at 3.11 Å) and 2 Sb at 3.11 Å", "La2": "5 Se (1 at 3.03 and 4 at 3.11 Å) and 1 Sb at 3.15 Å", "Sb": "6 La (4 at 3.11 and 2 at 3.15 Å) [octahedron]", "Se1": "6 La (2 at 3.03 and 4 at 3.11 Å)", "Se2": "6 La (2 at 3.09 and 4 at 3.11 Å)"}, "lowest_mixture_of_other_formulas": [{"formula": "LaSe", "space_group": "Fm-3m", "share_of_atoms": 0.625, "formation_energy_eV_per_atom": -2.274, "structure_is_from": "the Materials Project"}, {"formula": "La3Sb2Se", "space_group": "Fddd", "share_of_atoms": 0.375, "formation_energy_eV_per_atom": -1.783, "structure_is_from": "Alexandria"}], "energy_above_that_mixture_meV_per_atom": 16}, "structure": {"cell": {"a": 6.214, "c": 12.376}, "sites": [["La", "4c", 0, 0.5, 0], ["La", "4e", 0, 0, 0.2548], ["Sb", "2a", 0, 0, 0], ["Se", "2b", 0, 0, 0.5], ["Se", "4d", 0, 0.5, 0.25]], "relaxed_in": "r²SCAN+rVV10", "before_relaxation": {"source": "a calculated one from the Alexandria database", "space_group": "I4/mmm", "cell": {"a": 6.224, "c": 12.441}, "sites": [["La", "4c", 0, 0.5, 0], ["La", "4e", 0, 0, 0.2552], ["Sb", "2a", 0, 0, 0], ["Se", "2b", 0, 0, 0.5], ["Se", "4d", 0, 0.5, 0.25]]}}, "notes_on_the_results": {"notes": ["Through its 4 Se, La1 shares edges with 4 La, and corners with 12 La (La–Se–La 90 to 180°). Through its 5 Se, La2 shares edges with 8 La, and corners with 9 La (La–Se–La 91 to 180°). That count leaves out Sb.", "The relaxed crystal is itself among the listed phases, one from Alexandria.", "No lower state came from starting with parallel spins."], "on_the_method": {"known_error": "On compounds with a large volume per atom in our tests, it missed measured formation enthalpies by 0.06 eV per atom and volumes by 1.7% on average. Its competing phases and elements may have used any of our builds. Put on one zero, their energies agreed within 0.13 meV per atom in nine of ten, but about one magnetic run in fifty ended in another state."}}, "run_times": {"relaxation_and_ground_state": ["The learned potential PET-MAD, first guess at the structure, which DFT may not use (8 atoms): 13 s on 4 vCPUs (Intel Xeon).", "r²SCAN+rVV10 single point, 5 runs (8 atoms): from 9 s (147 k-points, spin-polarised, light settings) to 31 s (392 k-points) on 4 vCPUs, summing to 72 s.", "r²SCAN+rVV10 relaxation (8 atoms, 144 k-points, 4 steps): 14 s on 4 vCPUs (Intel Xeon 6975P-C).", "r²SCAN+rVV10 single point with band energies (8 atoms, 200 k-points, bands at 100 k-points): 28 s on 4 vCPUs (Intel Xeon 6975P-C).", "r²SCAN+rVV10 single point with density of states (8 atoms, 75 k-points, 600-point k-mesh for the density of states): 18 s on 4 vCPUs (Intel Xeon Platinum 8488C).", "r²SCAN+rVV10+SOC single point with density of states (8 atoms, 75 k-points, 600-point k-mesh for the density of states): 89 s on 4 vCPUs (Intel Xeon Platinum 8488C).", "Together these used 16 vCPU-minutes."]}}